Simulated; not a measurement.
{"formula": "Ca2Ni3Ge2", "space_group": "C2/m", "property": "optical response and colour of a metal", "method": {"name": "r²SCAN", "program": "dft", "known_error": "In our tests on 21 metals, its reflectance near 633 nm missed the measured one by 4 percentage points in the median, but by 19 to 28 in copper, TiN and AuAl₂, and in an earlier test by 38 in VN."}, "notes": ["The spectrum is that of independent particles, without local fields or spin–orbit coupling. The free electrons' damping isn't calculated, but taken as 0.1 eV. The transitions between bands are smeared by 0.1 eV, and their lifetimes, which would smooth peaks and dips, are left out.", "A reflectance is a flat surface's at normal incidence, and the colour is that of its mirror reflection in daylight. They and ε are means over polarisations. The film is free-standing and has that mean ε, and the sunlight is AM1.5G. The sphere is far smaller than the wavelength, and a value for a range is a mean over photon energy.", "The lowest plasmon is taken as the first energy at which ε₁ rises through zero with an ε₂ under 2, or under 5 if that zero is sharp. The strongest peak of energy loss can lie far higher. Over 8 eV ε₁ often grazes zero, so the plasmon can be many eV wide, and another zero could have counted. Its energy hasn't been tested against measurement."], "caution": "The crystal's structure or ground state is in some doubt; see the notes after the results.", "values": {"unscreened_plasma_energy_of_free_electrons_eV": 3.36, "least_unscreened_plasma_energy_over_polarisations_eV": 1.21, "polarisation_of_plasmon_and_onset": "in the direction in which the crystal conducts best", "lowest_plasmon_eV": 14.34, "interband_onset_eV": null, "reflectance_percent": {"450 nm": 43, "550 nm": 47, "633 nm": 50, "650 nm": 51}, "permittivity_at_633_nm": {"ε1": -1.9, "ε2": 13}, "interband_ε2": {"0.5 eV": 65, "0.75 eV": 38, "1 eV": 25, "1.25 eV": 20, "1.5 eV": 18, "2 eV": 13, "3 eV": 8.9, "5 eV": 5.9}, "plasmonic_quality_−ε1/ε2_at_633_nm": 0.14, "colour_CIELAB": {"L*": 74, "a*": 0, "b*": 4, "C*": 4}, "sunlight_absorbed_by_an_opaque_piece_percent": 46, "daylight_through_a_10_nm_film_percent": 35, "width_of_hyperbolic_range_eV": 0.0, "absorption_of_a_small_sphere_in_water_um2_per_um3": {"400 to 700 nm": 22, "700 to 1350 nm": 6.6}, "mean_interband_ε2_from_800_to_2500_nm": 30}, "structure": {"cell": {"a": 10.695, "b": 3.817, "c": 6.777, "beta": 116.82}, "sites": [["Ca", "4i", 0.3714, 0, 0.2448], ["Ni", "2a", 0, 0, 0], ["Ni", "4i", 0.1583, 0, 0.4217], ["Ge", "4i", 0.3576, 0, 0.7803]], "relaxed_in": "r²SCAN", "starting_structure": "a calculated one from the Alexandria database"}, "ground_state": {"method": "r²SCAN", "program": "dft", "energy_above_hull_meV_per_atom": 70, "magnetic_order": "none"}, "notes_on_the_results": {"notes": ["The free electrons' plasma energy is 3.36 eV (4.7 along b, 3.2 at 43° from c and 1.2 at 17° from a). The plasmon is given for light polarised in the direction in which the crystal conducts best. With the transitions between bands, the lowest plasmon lies at 14.34 eV, where that polarisation's ε₁ rises through zero and ε₂, with the free electrons' part, is 0.71.", "Up to 8 eV, the mean ε₂ of the transitions between bands has a local peak of 69 at 0.4 eV. For light polarised in the direction in which the crystal conducts best, the ε₂ of the transitions between bands is already over 1 at 0.3 eV, the lowest energy that is looked at, so no onset is given. A clear window, in which it stays under 1 just above the plasmon, is looked for only where the plasmon lies under 5 eV.", "At 633 nm, by axis, ε is −3.0 + 13i along b, −2.8 + 15i at 11° from c and 0.20 + 12i at 15° from a. Depending on the polarisation, the reflectance runs from 46 to 53%, a contrast of 8 points by the unrounded values.", "The absorption of a small sphere of it in water has no strong, clear peak between 0.5 and 5 eV, but rises to 61 μm² per μm³ by 5 eV. The sphere's plasmon needs ε₁ near −3.5 and a small ε₂.", "From 0.3 eV, the lowest energy that is looked at, to 6.57 eV, ε₁ is negative for one polarisation and positive for another. But to count as hyperbolic it has to be larger in size than ε₂ in both, and no such range is 0.05 eV wide. Within that stretch it comes nearest at 0.88 eV, where ε is −40 + 36i along b and 16 + 19i at 25° from a.", "The remaining notes are on the crystal's structure and ground state.", "The crystal lies 70 meV per atom above another structure of this formula, one from the Materials Project in space group Pmma."]}, "run_times": {"this_property": ["r²SCAN single point with independent-particle optics (7 atoms, 525 k-points, 114 bands, k·p interpolation between the k-points): 2.1 min on 4 vCPUs (AMD EPYC)."]}}